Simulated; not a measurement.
{"formula": "BaSb3", "space_group": "C2/m", "property": "plasma frequency and Fermi velocity", "method": {"name": "r²SCAN+rVV10", "program": "The DFT code and BoltzTraP2 26.3.1", "known_error": "In our tests on 28 metals, its plasma frequencies missed the measured ones by 13% in the median and were mostly too high, most of all in the magnets Fe and FeSn, at 1.7 and 2.6 times the measured."}, "notes": ["BoltzTraP2 interpolated the bands from 589 irreducible k-points. The sums over the Fermi surface are at 300 K, without spin–orbit coupling. The plasma frequency is Drude's, unscreened. All electrons are taken to have one mean free path λ, which isn't calculated. Correlations that make electrons heavier are left out."], "values": {"plasma_frequency_eV": 1.63, "rms_fermi_velocity_1e5_m_per_s": 5.49, "resistivity_times_mean_free_path_1e-16_ohm_m2": 107, "lowest_plasma_frequency_eV": 0.91, "highest_plasma_frequency_eV": 2.22, "resistivity_times_mean_free_path_along_best_axis_1e-16_ohm_m2": 61.6, "resistivity_times_mean_free_path_along_worst_axis_1e-16_ohm_m2": 309}, "structure": {"cell": {"a": 10.832, "b": 8.56, "c": 6.502, "beta": 112.53}, "sites": [["Ba", "4i", 0.1637, 0, 0.323], ["Sb", "4i", 0.4877, 0, 0.7732], ["Sb", "8j", 0.138, 0.2217, 0.7984]], "relaxed_in": "r²SCAN+rVV10", "starting_structure": "a calculated one from the Materials Project"}, "ground_state": {"method": "r²SCAN+rVV10", "program": "dft", "energy_above_hull_meV_per_atom": 0, "magnetic_order": "none"}, "notes_on_the_results": {"notes": ["The plasma frequency is 2.22 eV along b, 1.48 at 3° from the normal to the bc plane and 0.91 at 3° from c, with a root mean square of 1.63.", "The resistivity times λ is 61.6 × 10⁻¹⁶ Ω m² along b, 117 at 6° from the normal to the bc plane and 309 at 6° from c, with a harmonic mean of 107."]}, "run_times": {"this_property": ["r²SCAN+rVV10 single point with band energies, 5 runs (8 atoms, 175 k-points): from 15 s (bands at 89 k-points) to 48 s (bands at 589 k-points) on 16 vCPUs, summing to 2.6 min.", "BoltzTraP2, band interpolation and Boltzmann transport, 3 runs (8 atoms, 3 bands): from 3 s (89 irreducible k-points) to 4 s (589 irreducible k-points) on 4 vCPUs (AMD EPYC), summing to 10 s.", "Together these used 43 vCPU-minutes."]}}